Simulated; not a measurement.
{"formula": "BaSi", "space_group": "Cmcm", "property": "Seebeck coefficient against doping and temperature", "of": {"carriers": "holes"}, "method": {"name": "Boltzmann equation at a constant relaxation time, on HSE06's bands with spin–orbit coupling, as our own script fitted them to its levels and r²SCAN's", "program": "The DFT code and BoltzTraP2 26.3.1", "known_error": "In our tests on five undoped semimetals at 300 K, it had the wrong sign in two, and missed the measured coefficients by 8 to 79 μV/K, while it gave another, Fe₂VAl, a false gap of about 1 eV. In later tests with the DFT code on ScAs and WSi₂, whose bands overlap by over 1 eV, it had the right signs, and missed their small coefficients by up to 7 μV/K. Our only test on a doped crystal whose bands overlap by over 0.1 eV in r²SCAN was Cu₃SbSe₄, which is really a semiconductor, and there it missed measured coefficients by up to 370 μV/K."}, "notes": ["BoltzTraP2 interpolated the bands from 841 k-points that symmetry leaves distinct, and misses further points near the edges by about 3 meV.", "Each mass is that of one parabolic band with as many holes and the same conductivity or Seebeck coefficient. Those are of the holes alone, and count the undoped crystal's own among them.", "The values without an axis are for grains of all orientations side by side.", "While one sign of carrier conducts, the coefficient depends on how the relaxation time changes with energy, and not on its length. The second set of values has scattering in proportion to the density of states, which in doped crystals missed measurements by more, nearly always falling short, and sometimes had the wrong sign. Among undoped semimetals it had the measured sign in CoSi, NbP, NbAs, TaAs and ScAs, but on r²SCAN's bands not in Fe₂VAl.", "Doping only moves the Fermi level in the static crystal's bands, which is crude at 10²¹ per cm³. Phonon drag and polarons are left out, and whether the crystal can be so doped or so heated isn't calculated."], "caution": "Some of these results are doubtful; see the notes after them.", "values": {"net_doping_per_cm3": [1e+18, 1e+19, 1e+20, 1e+21], "seebeck_coefficient_microvolt_per_K": {"300 K": [-3, -2, -1, 12], "600 K": [-2, -2, 1, 20], "900 K": [-4, -4, 0, 23]}, "seebeck_coefficient_with_scattering_by_density_of_states_microvolt_per_K": {"300 K": [32, 32, 36, -1], "600 K": [48, 48, 47, 4], "900 K": [49, 49, 47, 10]}, "seebeck_coefficient_by_axis_microvolt_per_K": {"a": {"300 K": [4, 4, 6, 15], "600 K": [8, 8, 12, 29], "900 K": [7, 7, 12, 38]}, "b": {"300 K": [-36, -36, -36, -5], "600 K": [-72, -72, -72, -31], "900 K": [-101, -101, -101, -64]}, "c": {"300 K": [2, 2, 3, 12], "600 K": [9, 9, 11, 20], "900 K": [12, 12, 14, 24]}}, "conductivity_over_relaxation_time_1e18_per_ohm_m_s": {"300 K": [62, 62, 62, 79], "600 K": [64, 64, 64, 79], "900 K": [69, 69, 69, 79]}, "conductivity_over_relaxation_time_by_axis_1e18_per_ohm_m_s": {"a": {"300 K": [38, 39, 39, 58], "600 K": [41, 41, 42, 59], "900 K": [45, 45, 46, 60]}, "b": {"300 K": [25, 25, 23, 9.5], "600 K": [25, 25, 23, 11], "900 K": [27, 26, 25, 13]}, "c": {"300 K": [120, 120, 120, 170], "600 K": [130, 130, 130, 170], "900 K": [130, 130, 140, 170]}}, "undoped_seebeck_coefficient_microvolt_per_K": {"300 K": -3, "600 K": -2, "900 K": -4}, "undoped_seebeck_coefficient_with_scattering_by_density_of_states_microvolt_per_K": {"300 K": 32, "600 K": 48, "900 K": 49}, "undoped_seebeck_coefficient_by_axis_microvolt_per_K": {"a": {"300 K": 4, "600 K": 7, "900 K": 6}, "b": {"300 K": -36, "600 K": -72, "900 K": -101}, "c": {"300 K": 2, "600 K": 9, "900 K": 12}}, "undoped_conductivity_over_relaxation_time_1e18_per_ohm_m_s": {"300 K": 62, "600 K": 64, "900 K": 69}, "undoped_conductivity_over_relaxation_time_by_axis_1e18_per_ohm_m_s": {"a": {"300 K": 38, "600 K": 41, "900 K": 45}, "b": {"300 K": 25, "600 K": 25, "900 K": 27}, "c": {"300 K": 120, "600 K": 130, "900 K": 130}}, "undoped_carriers_of_each_sign_per_cm3": {"300 K": 3e+20, "600 K": 3.5e+20, "900 K": 4.3e+20}, "fermi_level_below_the_valence_band_top_eV": {"300 K": [0.25, 0.26, 0.27, 0.48], "600 K": [0.27, 0.27, 0.28, 0.48], "900 K": [0.28, 0.28, 0.3, 0.48]}, "conductivity_mass_in_electron_masses": {"300 K": [0.19, 0.19, 0.2, 0.36], "600 K": [0.22, 0.22, 0.23, 0.37], "900 K": [0.25, 0.26, 0.26, 0.39]}, "seebeck_mass_in_electron_masses": {"300 K": [0.42, 0.42, 0.42, 0.41], "600 K": [0.45, 0.45, 0.44, 0.42], "900 K": [0.46, 0.46, 0.46, 0.43]}, "highest_power_factor_over_relaxation_time_1e10_W_per_m_K2_s": {"300 K": 1.1, "600 K": 3.1, "900 K": 4.0}, "doping_at_that_power_factor_per_cm3": {"300 K": 1e+21, "600 K": 1e+21, "900 K": 1e+21}, "seebeck_coefficient_at_that_power_factor_microvolt_per_K": {"300 K": 12, "600 K": 20, "900 K": 23}, "overlap_of_these_bands_eV": 0.43}, "structure": {"cell": {"a": 5.063, "b": 12.053, "c": 4.146}, "sites": [["Ba", "4c", 0, 0.1392, 0.25], ["Si", "4c", 0, 0.4425, 0.25]], "relaxed_in": "r²SCAN", "starting_structure": "a measured one from the Crystallography Open Database"}, "ground_state": {"method": "r²SCAN", "program": "dft", "energy_above_hull_meV_per_atom": 0, "magnetic_order": "none"}, "notes_on_the_results": {"notes": ["The bands are r²SCAN's, corrected by a fit to HSE06's own levels at 84 k-points. Near the edges the fit misses a point that is left out of it by about 7 meV, on average.", "The bands have an overlap of 0.43 eV, against an overlap of 0.40 eV in r²SCAN with spin–orbit coupling. A narrow gap or an overlap can change much with the method, and these results with it.", "Within 0.3 eV of their top, the valence bands have maxima at a point near k = (0, 0.43, 0.16) (4 valleys). Here k is in the reciprocal axes of the conventional cell. Valleys with a barrier of under 15 meV between them count as one.", "If the real crystal has a gap, even HSE06 may leave it too narrow or closed, since the structure was relaxed without one, which can move the bonds that set it.", "The undoped crystal's own electrons and holes change the coefficient by 10 μV/K or more up to 10²⁰ per cm³ at 300 K, up to 10²⁰ at 600 K and up to 10²¹ at 900 K, and the second set's often at heavier doping and lower temperature too. Those values, of which some even have their sign reversed, hang on the overlap, and on giving electrons and holes the same relaxation time.", "The undoped values hang on the overlap, and the coefficient above all on the assumption that electrons and holes have the same relaxation time. At 300, 600 and 900 K the two sets disagree even in its sign, so the bands alone don't settle it.", "The highest power factor is sought among the dopings of 10¹⁷ to 10²¹ per cm³ that give the coefficient the carriers' own sign, and leave the Fermi level within 0.5 eV of the overlap. At 300, 600 and 900 K it is still rising at one of those limits. At 300, 600 and 900 K its coefficient is under 100 μV/K in size, so the carriers' own conduction of heat would leave a poor thermoelectric.", "The remaining notes are on the crystal's structure and ground state.", "Learned potentials relaxed some other structures of this formula and put them higher, and DFT didn't calculate them, so one may still be lower."]}, "run_times": {"this_property": ["r²SCAN+SOC single point with band energies, 7 runs (4 atoms, 384 k-points): from 9 s (bands at 28 k-points) to 23 s (bands at 255 k-points) on 16 vCPUs, summing to 1.8 min.", "Gaussian-process model of a hybrid's correction to the bands, 4 runs: 1 to 2 s each on 4 vCPUs (Intel Xeon), summing to 6 s.", "HSE06+SOC single point with band energies, 3 runs (4 atoms, 48 k-points, light settings): from 4.0 min (bands at 20 k-points) to 5.1 min (bands at 28 k-points) on 16 vCPUs (AMD EPYC), summing to 13 min.", "BoltzTraP2, band interpolation and Boltzmann transport (4 atoms, 6 bands, 841 irreducible k-points): 29 s on 4 vCPUs (Intel Xeon).", "BoltzTraP2, band interpolation and search for valleys (4 atoms, 6 bands, 841 irreducible k-points): 27 s on 4 vCPUs (Intel Xeon).", "Together these used 4.1 vCPU-hours."]}}